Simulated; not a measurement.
{"formula": "NbCo", "space_group": "Cmcm", "property": "altermagnetism and spin splitting", "method": {"name": "r²SCAN", "program": "dft", "known_error": "Its classing of a given order agreed with a second analysis for all 137 antiferromagnets in our tests, so it is as sure as the calculated order and structure."}, "notes": ["In the calculated order, spins are opposed in all of the Co–Co pairs at 2.63 Å and in none at 2.98 Å. The real crystal's pattern can be another.", "The remaining notes are on the crystal's structure and ground state.", "r²SCAN puts the magnetic metals Cr, Fe and Co too low in energy beside many of their compounds, so one that has been made can seem unstable, most of all where that element is among its competing phases.", "r²SCAN can give a metal moments that are too large, or that the real one lacks, and can choose the wrong order."], "values": {"is_altermagnet": false, "largest_spin_moment_within_a_sphere_μB": 0.99}, "structure": {"cell": {"a": 2.975, "b": 9.523, "c": 4.054}, "sites": [["Nb", "4c", 0, 0.1424, 0.25], ["Co", "4c", 0, 0.4124, 0.25]], "relaxed_in": "r²SCAN", "starting_structure": "a calculated one from the Alexandria database"}, "ground_state": {"method": "r²SCAN", "program": "dft", "energy_above_hull_meV_per_atom": 69, "magnetic_order": "antiferromagnetic"}, "notes_on_the_results": {"notes": ["It isn't an altermagnet, since an inversion takes one spin's atoms to the other's, which makes the two spins' bands the same at every k-point. None of the orders that were searched is one.", "The remaining notes are on the crystal's structure and ground state.", "The crystal lies 69 meV per atom above another structure of this formula, one built by analogy with a form of NbRh, in space group Pm-3m."]}}